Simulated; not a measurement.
{"formula": "Hg2CdS3", "space_group": "Cc", "property": "band gap", "method": {"name": "HSE06, without phonons or spin–orbit coupling, but for the values that name the coupling", "program": "dft"}, "notes": ["The change that spin–orbit coupling makes to the gap is from HSE06 made self-consistent with it."], "values": {"band_gap_eV": 0.95, "gap_type": "direct", "valence_top_at": "Γ", "conduction_bottom_at": "Γ", "least_direct_gap_eV": 0.95, "band_gap_with_spin_orbit_eV": 0.94, "least_direct_gap_with_spin_orbit_eV": 0.94}, "structure": {"cell": {"a": 7.199, "b": 12.469, "c": 7.206, "beta": 109.51}, "sites": [["Hg", "4a", 0.0002, 0.083, 0.0013], ["Hg", "4a", 0.0004, 0.2508, 0.5005], ["Cd", "4a", 0.0012, 0.4165, 0.0018], ["S", "4a", 0.1242, 0.2509, 0.8765], ["S", "4a", 0.1239, 0.4183, 0.3742], ["S", "4a", 0.1278, 0.0838, 0.3771]], "relaxed_in": "r²SCAN+rVV10", "starting_structure": "a calculated one from the Alexandria database"}, "ground_state": {"method": "r²SCAN+rVV10", "program": "dft", "energy_above_hull_meV_per_atom": 32, "band_gap_eV": 0.33, "band_gap_with_spin_orbit_eV": 0.28, "magnetic_order": "none"}, "notes_on_the_results": {"notes": ["The coupling changes the ground state's gap, and its direct gaps on average, by so little that the bands are taken not to be inverted by it."], "on_the_method": {"known_error": "In our tests on 27 semiconductors to which it gave under 1 eV, HSE06 missed the measured gap by 0.2 eV on average."}}, "run_times": {"this_property": ["HSE06 single point, 3 runs (12 atoms): from 16 s (18 k-points) to 35 s (4×4×4 k-mesh) on 16 vCPUs (AMD EPYC), summing to 76 s.", "HSE06+SOC single point (12 atoms, 36 k-points): 3.6 min on 16 vCPUs (AMD EPYC).", "HSE06+SOC single point with band energies (12 atoms, 36 k-points, bands at 5 k-points): 4.8 min on 32 vCPUs (AMD EPYC).", "Together these used 3.9 vCPU-hours."]}}